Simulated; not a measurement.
{"formula": "Zr4PtZn", "space_group": "I422", "property": "optical response and colour of a metal", "method": {"name": "r²SCAN", "program": "dft", "known_error": "In our tests on 21 metals, its reflectance near 633 nm missed the measured one by 4 percentage points in the median, but by 19 to 28 in copper, TiN and AuAl₂, and in an earlier test by 38 in VN."}, "notes": ["The spectrum is that of independent particles, without local fields or spin–orbit coupling. The free electrons' damping isn't calculated, but taken as 0.1 eV. The transitions between bands are smeared by 0.1 eV, and their lifetimes, which would smooth peaks and dips, are left out.", "A reflectance is a flat surface's at normal incidence, and the colour is that of its mirror reflection in daylight. They and ε are means over polarisations. The film is free-standing and has that mean ε, and the sunlight is AM1.5G. The sphere is far smaller than the wavelength, and a value for a range is a mean over photon energy.", "The lowest plasmon is taken as the first energy at which ε₁ rises through zero with an ε₂ under 2, or under 5 if that zero is sharp. The strongest peak of energy loss can lie far higher. Over 8 eV ε₁ often grazes zero, so the plasmon can be many eV wide, and another zero could have counted. Its energy hasn't been tested against measurement."], "structure": {"cell": {"a": 6.737, "c": 5.317}, "sites": [["Zr", "8j", 0.1574, 0.6574, 0.25], ["Pt", "2a", 0, 0, 0], ["Zn", "2b", 0, 0, 0.5]], "relaxed_in": "r²SCAN", "starting_structure": "a calculated one, made by putting other elements into a structure from the Materials Project or the Crystallography Open Database and relaxing it with the learned potential PET-OMat"}, "values": {"unscreened_plasma_energy_of_free_electrons_eV": 3.15, "least_unscreened_plasma_energy_over_polarisations_eV": 2.61, "polarisation_of_plasmon_and_onset": "along c", "lowest_plasmon_eV": 15.92, "interband_onset_eV": null, "reflectance_percent": {"450 nm": 53, "550 nm": 57, "633 nm": 62, "650 nm": 63}, "permittivity_at_633_nm": {"ε1": -8.4, "ε2": 19}, "interband_ε2": {"0.5 eV": 142, "0.75 eV": 69, "1 eV": 60, "1.25 eV": 38, "1.5 eV": 28, "2 eV": 18, "3 eV": 12, "5 eV": 8.8}, "plasmonic_quality_−ε1/ε2_at_633_nm": 0.45, "colour_CIELAB": {"L*": 81, "a*": 3, "b*": 4, "C*": 5}, "sunlight_absorbed_by_an_opaque_piece_percent": 35, "daylight_through_a_10_nm_film_percent": 26, "width_of_hyperbolic_range_eV": 0.0, "absorption_of_a_small_sphere_in_water_um2_per_um3": {"400 to 700 nm": 17, "700 to 1350 nm": 4.0}, "mean_interband_ε2_from_800_to_2500_nm": 59}, "ground_state": {"method": "r²SCAN", "program": "dft", "energy_above_hull_meV_per_atom": 22, "magnetic_order": "none"}, "notes_on_the_results": {"notes": ["The free electrons' plasma energy is 3.15 eV (2.6 across c and 4.0 along c). The plasmon is given for light polarised along c, where the crystal conducts best. That polarisation's ε₁ first rises through zero at 7.74 eV, but with an ε₂ of 3.5 that is too damped to count as a plasmon. With such a loss a zero counts only if its width is under a fifth of its energy, and this one's width is more than that energy. The lowest zero that is sharp, or has little loss, is the plasmon at 15.92 eV.", "Up to 8 eV, the mean ε₂ of the transitions between bands has a local peak of 11 at 4.6 eV. For light polarised along c, the ε₂ of the transitions between bands is already over 1 at 0.3 eV, the lowest energy that is looked at, so no onset is given. A clear window, in which it stays under 1 just above the plasmon, is looked for only where the plasmon lies under 5 eV.", "At 633 nm, by axis, ε is −5.6 + 18i across c and −14 + 20i along c. Depending on the polarisation, it reflects 59% across c and 70% along c, a contrast of 11 points.", "The absorption of a small sphere of it in water has no strong, clear peak between 0.5 and 5 eV, but rises to 61 μm² per μm³ by 5 eV. The sphere's plasmon needs ε₁ near −3.5 and a small ε₂.", "From 6.93 eV to 7.73 eV, ε₁ is negative for one polarisation and positive for another, and that is the widest of several such stretches. But to count as hyperbolic it has to be larger in size than ε₂ in both, and no such range is 0.05 eV wide. Within that stretch it comes nearest at 7.40 eV, where ε is 1.0 + 5.2i across c and −0.64 + 3.2i along c."]}, "run_times": {"this_property": ["r²SCAN single point with independent-particle optics (6 atoms, 8×8×8 k-mesh, 101 bands, k·p interpolation between the k-points): 70 s on 4 vCPUs (AMD EPYC)."]}}